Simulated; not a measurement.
{"formula": "Zr5BN4", "space_group": "I4/m", "property": "Bader charges", "method": {"name": "r²SCAN, with Bader's analysis of the density", "program": "our DFT code", "known_error": "In our tests on over 100 crystals, our DFT code's and VASP's mean charges of an element differed by 0.01 e in the median, and by about 0.3 e at most, in perchlorates, where our DFT code's match a calculation with all the electrons."}, "notes": ["Sites are numbered by element in the order of the structure's list, and are given only where an element's atoms differ by 0.05 e or more.", "A Bader charge is not an oxidation state: in a salt it's usually smaller, and in an alloy it also counts how the atoms share the space.", "Our own script averages the atoms' charges, and gives any maximum of the density on a bond between two like atoms of a non-metal or metalloid to those atoms.", "Electrons between the atoms, as in an electride, count as an atom's unless the density has a maximum there."], "structure": {"cell": {"a": 7.36, "c": 4.629}, "sites": [["Zr", "2a", 0, 0, 0], ["Zr", "8h", 0.1989, 0.4009, 0], ["B", "2b", 0, 0, 0.5], ["N", "8h", 0.1024, 0.6983, 0]], "relaxed_in": "r²SCAN", "starting_structure": "a calculated one from the Alexandria database"}, "values": {"mean_charges_e": {"Zr": 1.96, "B": -2.07, "N": -1.93}, "charges_of_unlike_sites_e": {"Zr1": 1.86, "Zr2": 1.98}, "mean_basin_volumes_Å3": {"Zr": 11.7, "B": 15.1, "N": 13.0}}, "ground_state": {"method": "r²SCAN", "program": "our DFT code", "energy_above_hull_meV_per_atom": 20, "magnetic_order": "none"}, "run_times": {"this_property": ["Our DFT code, r²SCAN single point with Bader charges (10 atoms, 768 k-points): 15 s on 4 vCPUs (AMD EPYC)."]}}